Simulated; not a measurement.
{"formula": "Mg2HgS3", "space_group": "Fdd2", "property": "large polarons", "method": {"name": "r²SCAN, by Fröhlich's model and Feynman's solution of it, from the band masses, the Born charges and the vibrations at Γ", "program": "dft", "known_error": "In our tests on six simple semiconductors and halides, the electrons' coupling lay within 20% of the value that follows from measurements in five (listed by Devreese, arXiv:cond-mat/0004497) and was half of it in CuCl (whose measured phonon we took from memory), and holes, edges of d or f bands and compounds of Pb, Bi or Po weren't tested."}, "notes": ["Spin–orbit coupling is left out. Where an edge is made of the levels of Hg, other than s levels, it can change that carrier's mass severalfold, and the other values change with the mass.", "Masses are in electron masses, at the polar phonons' energy from each band edge, and α is the Fröhlich coupling. The model leaves out short-range forces, which can trap a carrier whatever its α.", "The remaining notes are on the crystal's structure and ground state.", "The gap in r²SCAN is typically 20 to 30% too narrow, by our tests."], "structure": {"cell": {"a": 8.116, "b": 24.353, "c": 11.504}, "sites": [["Mg", "8a", 0, 0, 0], ["Mg", "8a", 0, 0, 0.4986], ["Mg", "16b", 0.0015, 0.1657, 0.4978], ["Hg", "16b", 0.0004, 0.3312, 0.4989], ["S", "16b", 0, 0.2455, 0.3684], ["S", "16b", 0.0102, 0.0811, 0.875], ["S", "16b", 0.0092, 0.4173, 0.8775]], "relaxed_in": "r²SCAN", "starting_structure": "a calculated one from the Alexandria database"}, "values": {"electron_frohlich_coupling": 1.12, "electron_polaron_binding_meV": 36, "electron_polaron_mass_m_e": 0.33, "hole_frohlich_coupling": 2.57, "hole_polaron_binding_meV": 85, "hole_polaron_mass_m_e": null, "mean_longitudinal_polar_phonon_meV": 32}, "ground_state": {"method": "r²SCAN", "program": "dft", "energy_above_hull_meV_per_atom": 34, "magnetic_order": "none"}, "notes_on_the_results": {"notes": ["ε∞ is 4.86 and ε₀ is 9.35, and 1/ε∞ − 1/ε₀, as a mean over directions, is 0.0988. The longitudinal polar modes that screen most lie between 9 and 50 meV. One mean stands for them only roughly.", "Electrons, at Γ: the conductivity mass is 0.27, and α uses ⟨√m⟩² = 0.26. Summed over the polar modes, α is 1.12, and with a mean phonon of 32 meV the length √(ħ/2mω) is 21.3 Å. The polaron is bound by 36.0 meV, and its mass is 0.33.", "Holes, at Γ: the conductivity mass is 1.4, and α uses ⟨√m⟩² = 1.4, over 2 bands. Summed over the polar modes, α is 2.57, and with a mean phonon of 32 meV the length √(ħ/2mω) is 9.2 Å. The polaron is bound by 84.8 meV, and its mass is 3.0. With the band's anisotropy, the coupling adds to the polaron's mass, to first order, as α = 3.64 would in a round band. The bands' mixing, which is left out, would make the polaron heavier. By direction and band, the masses run from about 0.25 to 89 or more, so one mass stands for them only roughly. The band is no ellipsoid, and by a rough estimate its warping could change the polaron's mass by over a fifth. So the polaron's mass counts as no value.", "Each band within 0.12 eV of an edge is calculated out to 0.4 Å⁻¹ from it, and interpolated smoothly between the calculated directions. The conductivity mass is from the carriers' mean squared speed in those bands, by Boltzmann's weights. Their kT is set to two fifths of the phonons' energy, so that a parabolic band's current would be carried at that energy.", "For the coupling and the range of masses, a band is taken as a parabola in each direction, which understates α and the polaron's mass where it flattens further out. Where it doesn't reach the phonons' energy, the parabola is fitted where it comes nearest to that, and is rough. In the coupling, a split-off band counts by its Boltzmann factor at 300 K, or is left out if it's over 0.04 eV away and flat in some direction. A polaron's mass is the conductivity mass times the factor that Feynman's whole solution gives for the ellipsoid that best fits its band."]}, "run_times": {"this_property": ["r²SCAN DFPT Γ-point phonons, permittivity and Born charges with their ground state (24 atoms, 32 k-points, further k-points of its own for the field's response): 3.4 min on 16 vCPUs (AMD EPYC).", "r²SCAN single point with band energies (24 atoms, 25 k-points, bands at 56 k-points): 26 s on 16 vCPUs (AMD EPYC).", "r²SCAN single point with band energies (24 atoms, 25 k-points, bands at 169 k-points): 5.2 min on 4 vCPUs (Intel Xeon).", "Together these used 82 vCPU-minutes."]}}